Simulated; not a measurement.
{"step": "CH3N(CH)CHCN(CH2)CH3* → CH3N(C)CHCN(CH2)CH3* + H*", "face": "Co(0001)", "about": "Part of a network of reactions for the thermal atomic layer deposition of Co on itself. The slab was cut from the crystal at rev-vdW-DF2's lattice (a = 2.478, c = 4.003 Å), and is 6.0 Å thick, with its lowest 50% of atoms held. It's a magnet in rev-vdW-DF2, with up to 1.7 μB on an atom, and the learned potentials that proposed its structures take no spin. In rev-vdW-DF2's tests of this slab with Cl, CO and an adatom, a finer k-mesh than the energies' moved an energy of adsorption by up to 0.02 eV (1.2%), a wider cell (where the site was the same) by 0.01 eV (0.7%), and more held layers by 0.02 eV (0.9%), where the percentages are of those energies' mean size. r²SCAN+rVV10 makes the clean slab a stronger magnet than rev-vdW-DF2 does (1.80 μB an atom against 1.67), and can stand apart on it: counted from CH₄ and H₂, it puts a C atom 0.67 eV higher, against at most 0.13 on the pure metals without spin.", "method": "Plane-wave PAW DFT in our DFT code. rev-vdW-DF2 made the structures and vibrations, from starts that learned potentials proposed, and r²SCAN+rVV10, optB88-vdW and RPBE are single points on those structures. optB88-vdW is close kin to rev-vdW-DF2, so their agreement shows little, and RPBE has no dispersion, so it binds large fragments too weakly. A star marks what is adsorbed. Each fragment is alone in its cell on a clean face, where a film that grows is crowded and rough. Energies are electronic, with no zero-point energy unless they say so. The slab is Co64, with its lowest 32 atoms held, in a cell of 0.85 nm² by 22.5 Å, with a dipole correction. Its k-mesh is 2×2 shifted for structures and 3×3 shifted for energies, which are extrapolated from a Gaussian smearing of 0.2 eV. Each energy had a search for lower electronic states. rev-vdW-DF2's also tested for a magnet, and the other methods have spin only where it found one. Wavenumbers are with the slab held still, so by the reduced mass the stretch of a bond to one of its atoms is too low, by up to about half where that atom is much the lighter. Reactants and products are each at their lowest found, and apart, from runs that aren't among those timed here. Atoms count as bonded within 1.22 times the sum of their covalent radii plus 0.1 Å, and hollows of different stacking aren't told apart.", "search": "The learned potential PET-MAD began 18 scans and 40 guesses with the bonds half made, and refined the lowest, which it also tried at 24 other places. Another learned potential climbed from 32 copies of the lowest tops. DFT tried 3 of the lowest paths, and a lower one may exist. Moves between sites and conformers are taken to be faster than the step. One calculator jumped between all these structures, which is the likely cause of any warning on its trajectory's energy.", "known_errors": ["Against 15 barriers of small molecules on Ru, Rh, Ir and NiAl, derived from measurements (three are those of functionals that match molecular beams, one of them RPBE), the mean absolute error was 0.41 eV (46% of the mean size) in rev-vdW-DF2, 0.50 (55%) in r²SCAN+rVV10, 0.35 (39%) in optB88-vdW and 0.16 (18%) in RPBE. On average rev-vdW-DF2 put the 7 from the gas 0.56 eV (77%) too low, the 5 splittings on the surface 0.29 eV (31%) too low and the 3 recombinations 0.28 eV (22%) too high. In rev-vdW-DF2, 29 differences between them of over 0.2 eV (0.87 on average) were 58% off, and 86% had the right sign. So rev-vdW-DF2 missed our pass mark (0.2 eV and 25%, with differences under 50% off and 85% right in sign). RPBE met it. Trends between faces are barely tested. No measured case had a halogen, a precursor or a large ligand, or was on Mo or a silicide.", "A random 162 steps were searched again on PET-MAD alone, about three times as hard and from another seed. In rev-vdW-DF2 its top was over 0.1 eV lower (about 14% of a typical barrier) in 24, and that much higher in 11. Only 10 of the lower ones were converged saddles that lead to the products, and those were at most 0.5 eV lower.", "As a test of the program alone, VASP made r²SCAN+rVV10 single points on the same structures for 1099 steps of smaller fragments without spin. Its barriers differed from our DFT code's by a mean 0.004 eV (0.6% of their mean size), and by at most 0.03."], "outcome": "The top is a saddle that was converged on DFT's forces, with a negative curvature along its mode. DFT relaxations from its two sides gave the structures before and after it. Those could stop at 0.05 eV/Å, so either may be a shelf and no true minimum.", "top_above_the_reactants_eV": {"rev-vdW-DF2": 0.54, "r²SCAN+rVV10": 0.75, "optB88-vdW": 0.6, "RPBE": 0.61, "range": "0.21 eV, 34% of their mean size (0.21 eV without RPBE)"}, "reaction_energy_eV": {"rev-vdW-DF2": -0.29, "r²SCAN+rVV10": -0.22, "optB88-vdW": -0.35, "RPBE": -0.57, "range": "0.35 eV, 98% of their mean size (0.13 eV without RPBE)", "signs": "agree"}, "rates": {"about": "By transition-state theory, at kT/h over the highest in free energy of the top and the two sides, with no tunnelling, diffusion or count of equivalent paths. Where two fragments meet, a constant is per site, and is to be multiplied by both coverages. The adsorbate's atoms vibrate harmonically on a rigid slab, with imaginary modes and those under 50 cm⁻¹ raised to that, which understates the entropy of what is loosely bound.", "°C": [200, 300, 400], "forward": {"rev-vdW-DF2_zero_point_change_to_the_top_eV": -0.12, "rev-vdW-DF2_prefactor_over_the_top_at_300_°C_per_s": "8.2e+12", "log10_rate_constant_per_s": {"rev-vdW-DF2": [8.3, 9.2, 9.8], "r²SCAN+rVV10": [6.1, 7.3, 8.2], "optB88-vdW": [7.8, 8.7, 9.4], "RPBE": [7.6, 8.5, 9.2], "range": [2.2, 1.9, 1.6], "range_without_RPBE": [2.2, 1.9, 1.6]}}, "backward": {"rev-vdW-DF2_zero_point_change_to_the_top_eV": -0.04, "rev-vdW-DF2_prefactor_over_the_top_at_300_°C_per_s": "1.8e+12", "log10_rate_constant_per_s": {"rev-vdW-DF2": [3.8, 5.3, 6.4], "r²SCAN+rVV10": [2.4, 4.1, 5.4], "optB88-vdW": [2.7, 4.4, 5.6], "RPBE": [0.0, 2.2, 3.7], "range": [3.8, 3.1, 2.7], "range_without_RPBE": [1.4, 1.2, 1.0]}}}, "in_rev-vdW-DF2": {"apart": {"CH3N(CH)CHCN(CH2)CH3*": "C to 3 Co (×3); N to 1 Co (×2); C to 1 Co", "CH3N(C)CHCN(CH2)CH3*": "C to 3 Co; C to 1 Co; N to 1 Co; C to 2 Co", "H*": "H to 3 Co"}, "along_the_path": {"before": {"eV_against_the_top_on_the_structures_mesh": -0.13, "parting_C1–H2_Å": 1.17, "bonded": "C to 3 Co (×2); H to 1 Co; N to 1 Co (×2); C to 1 Co; C to 2 Co"}, "top": {"eV_against_the_top_on_the_structures_mesh": 0.0, "parting_C1–H2_Å": 1.52, "bonded": "C to 3 Co (×2); H to 1 Co; N to 1 Co (×2); C to 1 Co; C to 2 Co"}, "after": {"eV_against_the_top_on_the_structures_mesh": -0.67, "parting_C1–H2_Å": 2.83, "bonded": "C to 3 Co (×2); H to 3 Co; N to 1 Co (×2); C to 1 Co; C to 2 Co"}}, "at_the_top": {"bonds_to_the_slab_Å": {"C1–Co(s)": [1.84, 1.89, 1.95], "H2–Co(s)": [1.53], "N3–Co(s)": [2.05], "C8–Co(s)": [2.07], "C10–Co(s)": [1.93, 2.14, 2.34], "N11–Co(s)": [2.05], "C12–Co(s)": [2.08, 2.16]}, "own_bonds_Å": {"C1–N3": 1.41, "N3–C4": 1.47, "N3–C8": 1.47, "C8–C10": 1.43, "C10–N11": 1.42, "N11–C12": 1.45, "N11–C15": 1.47}, "bader_charge_e": -1.13, "bader_charges_e": {"C1": -0.1, "N3": -1.02, "C4": 0.32, "C8": 0.15, "C10": 0.05, "N11": -1.05, "C12": 0.01, "C15": 0.32}, "work_function_eV": {"clean": 5.21, "with_it": 3.48}, "d_band_centre_of_the_bonded_atoms_when_clean_eV": -1.39, "moment_of_the_cell_μB": {"clean": 106.89, "with_it": 102.87}, "largest_move_of_a_slab_atom_Å": 0.11, "wavenumbers_cm-1": "726i 110 132 137 172 210 214 218 261 289 295 310 345 405 427 452 491 530 544 600 624 640 758 811 886 940 994 1049 1084 1098 1105 1128 1171 1199 1225 1248 1323 1338 1383 1397 1420 1424 1436 1440 1799 2599 2910 2917 2952 2982 2995 2996 3031 3032", "structure_Å": "C1 0.00 0.00 1.22; H2 0.25 1.46 1.54; N3 -1.14 -0.35 1.96; C4 -1.08 -1.32 3.06; H5 -0.26 -2.02 2.85; H6 -0.90 -0.80 4.01; H7 -2.03 -1.87 3.10; C8 -2.20 0.67 2.02; H9 -2.04 1.39 2.83; C10 -3.50 0.27 1.56; N11 -4.65 0.95 2.04; C12 -5.95 0.41 1.69; H13 -5.99 -0.70 1.95; H14 -6.74 0.93 2.25; C15 -4.58 1.97 3.10; H16 -4.38 1.49 4.08; H17 -5.53 2.51 3.14; H18 -3.78 2.69 2.87; Co(s) -1.21 -0.87 -0.02; Co(s) 0.07 1.39 0.02; Co(s) 1.27 -0.85 0.10; Co(s) -2.41 1.36 0.08; Co(s) -4.91 1.36 0.05; Co(s) -3.67 -0.88 0.03; Co(s) -6.17 -0.83 0.04"}}, "doubts": ["Some of these results are doubtful; see the notes after them."], "notes_on_the_results": {"doubts": ["CH3N(CH)CHCN(CH2)CH3* changes the cell's moment by -3.3 μB in rev-vdW-DF2, but by -1.0 in r²SCAN+rVV10, so their magnetic states may differ.", "CH3N(C)CHCN(CH2)CH3* changes the cell's moment by -3.2 μB in rev-vdW-DF2, but by -1.2 in r²SCAN+rVV10, so their magnetic states may differ.", "The top changes the cell's moment by -4.0 μB in rev-vdW-DF2, but by -1.4 in r²SCAN+rVV10, so their magnetic states may differ."]}, "run_times": ["a search for a fragment's poses with the learned potential PET-MAD (82 atoms): 602 s on 16 vCPUs (AMD EPYC).", "a search for a step's saddles with the learned potential PET-MAD (82 atoms): 755 s on 16 vCPUs (AMD EPYC).", "rev-vdW-DF2 search for a saddle and its ends in our DFT code, with the learned potential PET-MAD choosing the steps, 2 runs (82 atoms): 709 to 1,410 s each on 16 vCPUs (AMD EPYC, Intel Xeon).", "rev-vdW-DF2 relaxation of a slab in our DFT code (64 atoms): 82 s on 16 vCPUs (Intel Xeon).", "rev-vdW-DF2 single point on a slab in our DFT code, with a search for lower electronic states, 3 runs (64 to 82 atoms): 138 to 294 s each on 16 vCPUs (Intel Xeon).", "r²SCAN+rVV10 single point on a slab in our DFT code, with a search for lower electronic states, 2 runs (64 to 82 atoms): 241 to 321 s each on 16 vCPUs (AMD EPYC, Intel Xeon).", "optB88-vdW single point on a slab in our DFT code, with a search for lower electronic states, 2 runs (64 to 82 atoms): 145 to 277 s each on 16 vCPUs (AMD EPYC, Intel Xeon).", "RPBE single point on a slab in our DFT code, with a search for lower electronic states, 2 runs (64 to 82 atoms): 124 to 308 s each on 16 vCPUs (AMD EPYC, Intel Xeon).", "searches for saddles and their ends with a learned potential, and not DFT (82 atoms): 8 s on one shared H100.", "rev-vdW-DF2 force constants of an adsorbate by finite differences in our DFT code, 3 runs (82 atoms): 647 to 2,321 s each on 16 vCPUs (AMD EPYC, Intel Xeon)."]}